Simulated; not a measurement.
{"formula": "HfTa2Co9", "space_group": "R-3m", "property": "orbital make-up of the electronic states", "method": {"name": "r²SCAN, with Löwdin's projections of the states", "program": "our DFT code", "known_error": "In our tests on 61 crystals, our DFT code and VASP agreed within 0.05 eV on a centre and 1 point on a share nine times in ten, but another choice of orbitals often changes a share by 10 to 60% of itself, and typically moves a centre by 0.1 eV, or by 0.3 for an early metal's d and 0.7 for a metal's p."}, "notes": ["Our DFT code projects the states on free atoms' orbitals, made orthogonal by Löwdin's method, and our own script averages over energy, so counts and shares are approximate.", "A shell's centre is the mean energy of the middle 80% of its filled states, over all its element's atoms, and its marks are the means around their 10% and 90% points. Its count includes its share of the bonds, so a formally empty shell has one too.", "Energies are from the Fermi level, and states are counted down to −12 eV, or −17 for Hf 5d and Ta 5d. A shell may have gaps between its marks, so its centre is a mean and needn't be a level. Weight in a distant band can pull a mark far out, and the centre too.", "Densities of states are of both spins, and are converged to about 5%, except beside narrow peaks and in dips. Those at the Fermi level are averaged over about 0.1 eV, so beside a steep edge they take in its tail.", "The rest of the states lies in shells that aren't named, such as most elements' outer s, or in no orbital, as between the atoms. Most metals' empty p shells aren't projected on, so their neighbours' counts and shares take in part of that weight.", "These states are calculated without spin–orbit coupling, which would split Hf 5d and Ta 5d.", "The remaining notes are on the crystal's structure and ground state.", "r²SCAN puts the magnetic metals Cr, Fe and Co too low in energy beside many of their compounds, so one that has been made can seem unstable, most of all where that element is among its competing phases.", "r²SCAN can give a metal moments that are too large, or that the real one lacks, and can choose the wrong order."], "structure": {"cell": {"a": 4.742, "c": 23.462}, "sites": [["Hf", "3a", 0, 0, 0], ["Ta", "6c", 0, 0, 0.1428], ["Co", "3b", 0, 0, 0.5], ["Co", "6c", 0, 0, 0.333], ["Co", "18h", 0.1659, 0.8341, 0.249]], "relaxed_in": "r²SCAN", "starting_structure": "a calculated one from the Alexandria database"}, "values": {"filled_shells": {"Hf 5d": {"electrons_per_atom": 3.1, "centre_eV": -2.9, "lower_mark_eV": -5.4, "upper_mark_eV": -0.5}, "Ta 5d": {"electrons_per_atom": 4.1, "centre_eV": -2.62, "lower_mark_eV": -5.2, "upper_mark_eV": -0.3}, "Co 3d": {"electrons_per_atom": 7.8, "centre_eV": -2.82, "lower_mark_eV": -4.7, "upper_mark_eV": -0.9}}, "states_at_the_fermi_level_per_eV_per_atom": 1.15, "mean_states_per_eV_per_atom_in_ranges_from_the_fermi_level": {"−1.5 to 0 eV": 0.9, "−0.3 to 0 eV": 1.32, "0 to 0.3 eV": 1.12, "0 to 1.5 eV": 1.08}, "shares_at_the_fermi_level_percent": {"Co 3d": 72, "Ta 5d": 14, "Hf 5d": 5, "the rest": 9}, "states_at_the_fermi_level_per_eV_per_atom_of_its_element": {"Hf 5d": 0.69, "Ta 5d": 1.0, "Co 3d": 1.1}}, "ground_state": {"method": "r²SCAN", "program": "our DFT code", "energy_above_hull_meV_per_atom": 63, "magnetic_order": "ferromagnetic"}, "notes_on_the_results": {"notes": ["Within 1.5 eV of the Fermi level the density of states, per eV and atom and averaged over about 0.1 eV, is highest (1.41) at −0.25 eV. Within 1.5 eV of the Fermi level it is lowest (0.58) at −0.75 eV."]}, "run_times": {"this_property": ["Our DFT code, r²SCAN single point with density of states (12 atoms, 9×9×9 k-mesh, 16×16×16 k-mesh for the density of states, spin-polarised): 3.2 min on 16 vCPUs (Intel Xeon)."]}}